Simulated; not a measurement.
{"formula": "Tl4CaMn3F12", "space_group": "Im-3m", "property": "Bader charges", "method": {"name": "r²SCAN+U (U = 1.7 eV on Mn), with Bader's analysis of the density", "program": "our DFT code", "known_error": "In our tests on over 100 crystals, our DFT code's and VASP's mean charges of an element differed by 0.01 e in the median, and by about 0.3 e at most, in perchlorates, where our DFT code's match a calculation with all the electrons."}, "notes": ["A Bader charge is not an oxidation state: in a salt it's usually smaller, and in an alloy it also counts how the atoms share the space.", "Our own script averages the atoms' charges, and gives any maximum of the density on a bond between two like atoms of a non-metal or metalloid to those atoms.", "The values leave out spin–orbit coupling.", "The remaining notes are on the crystal's structure and ground state.", "In our tests on five chlorides and bromides, the gap in r²SCAN with a U was up to 1.5 eV too narrow. We have tested no fluoride, whose gap may be several eV too narrow.", "With spin–orbit coupling a gap in r²SCAN+U is usually too narrow, so it needn't be nearer the real one than the gap without.", "r²SCAN+U can choose the wrong magnetic order, or give one to a crystal that really has none."], "caution": "The crystal's structure or ground state is in some doubt; see the notes after the results.", "values": {"mean_charges_e": {"Tl": 0.88, "Ca": 1.66, "Mn": 1.65, "F": -0.84}, "mean_basin_volumes_Å3": {"Tl": 26.7, "Ca": 10.9, "Mn": 9.7, "F": 14.1}}, "structure": {"cell": {"a": 8.585}, "sites": [["Tl", "8c", 0.25, 0.25, 0.25], ["Ca", "2a", 0, 0, 0], ["Mn", "6b", 0, 0.5, 0.5], ["F", "12d", 0.25, 0, 0.5], ["F", "12e", 0.2579, 0, 0]], "relaxed_in": "r²SCAN+U (U = 1.7 eV on Mn)", "starting_structure": "a calculated one from the Alexandria database"}, "ground_state": {"method": "r²SCAN+U", "program": "our DFT code", "energy_above_hull_meV_per_atom": 12, "magnetic_order": "antiferromagnetic"}, "notes_on_the_results": {"notes": ["The remaining notes are on the crystal's structure and ground state.", "The ground state's band edges weren't searched for again with spin–orbit coupling, so its gap with that may be too wide."]}, "run_times": {"this_property": ["Our DFT code, r²SCAN+U single point with Bader charges (40 atoms, 54 k-points, spin-polarised): 31 s on 16 vCPUs (Intel Xeon)."]}}